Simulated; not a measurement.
{"formula": "Zr4ReZn3", "space_group": "P4/mmm", "property": "Bader charges", "method": {"name": "r²SCAN, with Bader's analysis of the density", "program": "our DFT code", "known_error": "In our tests on over 100 crystals, our DFT code's and VASP's mean charges of an element differed by 0.01 e in the median, and by about 0.3 e at most, in perchlorates, where our DFT code's match a calculation with all the electrons."}, "notes": ["Sites are numbered by element in the order of the structure's list, and are given only where an element's atoms differ by 0.05 e or more.", "A Bader charge is not an oxidation state: in a salt it's usually smaller, and in an alloy it also counts how the atoms share the space.", "Our own script averages the atoms' charges, and gives any maximum of the density on a bond between two like atoms of a non-metal or metalloid to those atoms.", "Electrons between the atoms, as in an electride, count as an atom's unless the density has a maximum there.", "The values leave out spin–orbit coupling."], "structure": {"cell": {"a": 3.339, "c": 13.154}, "sites": [["Zr", "2g", 0, 0, 0.1193], ["Zr", "2g", 0, 0, 0.3736], ["Re", "1c", 0.5, 0.5, 0], ["Zn", "1d", 0.5, 0.5, 0.5], ["Zn", "2h", 0.5, 0.5, 0.2489]], "relaxed_in": "r²SCAN", "starting_structure": "a calculated one from the Alexandria database"}, "values": {"mean_charges_e": {"Zr": 1.25, "Re": -1.78, "Zn": -1.07}, "charges_of_unlike_sites_e": {"Zr1": 1.38, "Zr2": 1.11}, "mean_basin_volumes_Å3": {"Zr": 15.7, "Re": 24.3, "Zn": 19.9}}, "ground_state": {"method": "r²SCAN", "program": "our DFT code", "energy_above_hull_meV_per_atom": 0, "magnetic_order": "none"}, "run_times": {"this_property": ["Our DFT code, r²SCAN single point with Bader charges (8 atoms, 676 k-points): 49 s on 4 vCPUs (Intel Xeon)."]}}